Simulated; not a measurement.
{"formula": "Tl2Co3RuF12", "space_group": "C2/m", "property": "a calculation that gave no result", "of": {"calculation": "magnetocrystalline anisotropy", "settings": {"functional": "r2SCAN", "self-consistent": false}}, "method": {"name": "magnetocrystalline anisotropy, for the crystal as relaxed in r²SCAN+U (U = 2.3 eV on Co)", "program": "dft"}, "notes": ["The remaining notes are on the crystal's structure and ground state.", "The magnetic orders were compared without spin–orbit coupling, which is strong on Ru, and can change which is lowest.", "r²SCAN+U can choose the wrong magnetic order, or give one to a crystal that really has none."], "caution": "The crystal's structure or ground state is in some doubt; see the notes after the results.", "structure": {"cell": {"a": 12.768, "b": 7.414, "c": 7.53, "beta": 124.67}, "sites": [["Tl", "4i", 0.3601, 0, 0.7203], ["Co", "2a", 0, 0, 0], ["Co", "4e", 0.25, 0.25, 0], ["Ru", "2c", 0, 0, 0.5], ["F", "4i", 0.069, 0, 0.3274], ["F", "4i", 0.3173, 0, 0.0356], ["F", "8j", 0.1209, 0.1873, 0.6678], ["F", "8j", 0.1253, 0.195, 0.0704]], "relaxed_in": "r²SCAN+U (U = 2.3 eV on Co)", "starting_structure": "a calculated one from the Alexandria database"}, "ground_state": {"method": "r²SCAN+U", "program": "dft", "energy_above_hull_meV_per_atom": 51, "magnetic_order": "ferrimagnetic", "kind_of_order_is_decided_in_this_method": false}, "notes_on_the_results": {"notes": ["The anisotropy is not settled, since the spins' response to spin–orbit coupling comes out unstable. An unstable response may be the method's fault, or the calculated collinear order may be no minimum.", "The remaining notes are on the crystal's structure and ground state.", "The crystal's relaxation moved far from the starting structure.", "The crystal's relaxation began in space group R-3m with 18 atoms in the primitive cell, and didn't keep that symmetry.", "The magnetic order is undecided, since the lowest states are too close to rank with confidence.", "The gap depends on the order: in r²SCAN+U and on the same k-points, another state, with opposed spins and no net moment, has a gap that is 0.14 eV wider.", "The crystal has moments on Ru, which has no U, and in our tests on such compounds the gap in r²SCAN+U was typically a third of HSE06's."]}, "run_times": {"this_calculation": ["r²SCAN single point with force-theorem magnetic anisotropy, stopped by an error, 3 runs (18 atoms, 60 k-points, spin-polarised): 2.5 to 3.6 min each on 16 vCPUs (Intel Xeon), summing to 9.3 min."]}}